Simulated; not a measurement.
{"formula": "C15H12N2O", "space_group": "P2_1", "property": "relaxed structure and formation energy", "method": {"name": "r²SCAN+rVV10", "program": "dft", "known_error": "On molecular and organic crystals with hydrogen in our tests, none with a Hubbard U, it put 14 formation energies 0.1 eV per atom below their measured enthalpies, and made volumes 5% too small, on average. Its competing phases and elements may have used any of our builds. Put on one zero, their energies agreed within 0.13 meV per atom in nine of ten, but about one magnetic run in fifty ended in another state."}, "notes": ["The hull is built from a list of measured and predicted phases of these elements, in the same method. Most of those were relaxed by a learned potential and then loosely by DFT, which in a few left the potential's cell as it was.", "The formation energy leaves out zero-point energy, which matters with so much hydrogen.", "The cohesive energy is relative to free atoms, and not to free molecules.", "An organic compound can lie far above the hull and still keep, since its bonds change only over high barriers.", "The groups are judged by their atoms' distances, and leave out bonds to metals.", "A label such as C1 counts that element's sites, in the structure's order.", "The formation energy is relative to graphite, H₂ molecules, O₂ molecules and N₂ molecules.", "Our list of phases has no other structure of this formula, so none was compared.", "In a crystal of molecules, the gap in r²SCAN+rVV10 was typically 35 to 45% narrower than by G₀W₀ in our tests."], "values": {"formation_energy_eV_per_atom": -0.053, "energy_above_hull_meV_per_atom": 196, "cohesive_energy_eV_per_atom": 5.26, "band_gap_eV": 2.37, "gap_is_direct": true, "least_direct_gap_eV": 2.37, "density_g_per_cm3": 1.41, "volume_Å3_per_atom": 9.28, "magnetic_order": "none", "covalent_groups_of_non_metals_per_formula_unit": {"C15H12N2O": 1}, "dimensions_of_bonding": 0, "is_polar": true, "nearest_neighbours_Å": {"C–H": 1.08, "C–O": 1.22, "C–N": 1.31, "C–C": 1.38}, "neighbours": {"C1": "1 H at 1.08 Å and 2 N at 1.31 and 1.36 Å (N–C–N 114°)", "C2, C4, C5, C8, C9, C10, C11, C14 and C15": "1 H at 1.08 to 1.09 Å and 2 C at 1.38 to 1.40 Å (C–C–C 116 to 122°)", "C3": "2 H at 1.10 Å (106° apart), 1 N at 1.44 Å and 1 C at 1.52 Å (N–C–C 112°)", "C6": "3 C (2 at 1.40 and 1 at 1.48 Å)", "C7": "1 O at 1.22 Å and 2 C at 1.48 and 1.52 Å", "C12 and C13": "1 N at 1.38 Å and 2 C at 1.39 to 1.41 Å", "H1, H2, H3, H4, H5, H6, H7, H8, H9, H10, H11 and H12": "1 C at 1.08 to 1.10 Å", "O": "1 C at 1.22 Å", "N1": "3 C (1 at 1.36, 1 at 1.38 and 1 at 1.44 Å)", "N2": "2 C at 1.31 and 1.38 Å (105° apart)"}, "lowest_mixture_of_other_formulas": [{"formula": "C", "share_of_atoms": 0.467}, {"formula": "NH3·H2O", "space_group": "Pbca", "share_of_atoms": 0.233, "formation_energy_eV_per_atom": -0.675}, {"formula": "CH4", "space_group": "I-43m", "share_of_atoms": 0.167, "formation_energy_eV_per_atom": -0.258, "structure_is_from": "the Materials Project"}, {"formula": "NH3", "space_group": "P2_13", "share_of_atoms": 0.133, "formation_energy_eV_per_atom": -0.365, "structure_is_from": "the Materials Project"}], "energy_above_that_mixture_meV_per_atom": 196}, "structure": {"cell": {"a": 4.99, "b": 11.004, "c": 10.233, "beta": 97.59}, "sites": [["C", "2a", 0.0074, 0, 0.4851], ["C", "2a", 0.0243, 0.8365, 0.8967], ["C", "2a", 0.0332, 0.1764, 0.331], ["C", "2a", 0.0581, 0.915, 1.0037], ["C", "2a", 0.1091, 0.405, 0.8985], ["C", "2a", 0.1763, 0.2468, 0.1122], ["C", "2a", 0.2238, 0.1645, 0.2272], ["C", "2a", 0.2652, 0.6273, 0.249], ["C", "2a", 0.2733, 0.7197, 0.344], ["C", "2a", 0.3078, 0.3154, 0.9058], ["C", "2a", 0.341, 0.2364, 0.012], ["C", "2a", 0.3384, 0.1298, 0.5383], ["C", "2a", 0.3443, 0.0352, 0.6319], ["C", "2a", 0.4555, 0.5347, 0.2591], ["C", "2a", 0.4728, 0.7233, 0.4523], ["H", "2a", 0.0144, 0.2721, 0.3593], ["H", "2a", 0.0844, 0.4665, 0.8152], ["H", "2a", 0.1047, 0.6283, 0.1664], ["H", "2a", 0.1704, 0.648, 0.7111], ["H", "2a", 0.1492, 0.8477, 0.8188], ["H", "2a", 0.1738, 0.4627, 0.5704], ["H", "2a", 0.1193, 0.7897, 0.333], ["H", "2a", 0.2146, 0.9838, 0.0109], ["H", "2a", 0.4365, 0.3077, 0.8288], ["H", "2a", 0.4463, 0.4633, 0.1856], ["H", "2a", 0.4962, 0.1669, 0.0196], ["H", "2a", 0.4751, 0.7944, 0.5258], ["O", "2a", 0.4072, 0.0901, 0.2397], ["N", "2a", 0.1194, 0.1047, 0.446], ["N", "2a", 0.1344, 0.9549, 0.5949]], "relaxed_in": "r²SCAN+rVV10", "before_relaxation": {"source": "a measured one from the Crystallography Open Database", "space_group": "P2_1", "cell": {"a": 5.047, "b": 11.232, "c": 10.352, "beta": 96.62}, "sites": [["C", "2a", 0.0152, 0, 0.482], ["C", "2a", 0.0216, 0.8351, 0.8919], ["C", "2a", 0.0341, 0.1764, 0.3333], ["C", "2a", 0.0582, 0.9116, 0.9985], ["C", "2a", 0.1025, 0.3995, 0.9023], ["C", "2a", 0.1717, 0.2471, 0.1146], ["C", "2a", 0.2212, 0.1659, 0.2285], ["C", "2a", 0.2751, 0.6235, 0.2557], ["C", "2a", 0.2867, 0.7176, 0.3463], ["C", "2a", 0.2932, 0.3121, 0.9074], ["C", "2a", 0.3309, 0.235, 0.0128], ["C", "2a", 0.3366, 0.1287, 0.5366], ["C", "2a", 0.3447, 0.0338, 0.6256], ["C", "2a", 0.4576, 0.5319, 0.2682], ["C", "2a", 0.4829, 0.7216, 0.4523], ["H", "2a", 0.019, 0.2578, 0.357], ["H", "2a", 0.08, 0.4578, 0.822], ["H", "2a", 0.134, 0.6218, 0.183], ["H", "2a", 0.142, 0.6468, 0.703], ["H", "2a", 0.146, 0.8428, 0.826], ["H", "2a", 0.151, 0.4698, 0.574], ["H", "2a", 0.16, 0.7798, 0.332], ["H", "2a", 0.195, 0.9718, 0.003], ["H", "2a", 0.411, 0.2988, 0.842], ["H", "2a", 0.449, 0.4598, 0.209], ["H", "2a", 0.464, 0.1738, 0.019], ["H", "2a", 0.487, 0.7908, 0.511], ["O", "2a", 0.4032, 0.0945, 0.2384], ["N", "2a", 0.1216, 0.1043, 0.4454], ["N", "2a", 0.1408, 0.953, 0.5884]]}}, "measured": ["Measured at 120 K: a = 5.047 Å, b = 11.232 Å, c = 10.352 Å and β = 96.62° (Acta Crystallographica E, 2008; COD 2218813). The relaxed volume is 4.5% smaller. In the measured cell, the relaxed fractional coordinates put every atom but H within 0.10 Å of its measured place, and every H within 0.25 Å. A measured place of H is often rough, above all where it was found with X-rays, which hardly see H and put it too near the atom that it is bonded to."], "notes_on_the_results": {"notes": ["DFT reaches this structure both by itself and after a learned potential has taken the relaxation's first steps. No distortion of lower symmetry was looked for, except any that an order of spins or orbitals brings, so the crystal may be unstable against one.", "The strongest bonds, judged by their lengths, form separate C₁₅H₁₂ON₂ groups, and the shortest contact between those is H–O at 2.20 Å. Between atoms other than H it is C–O at 3.28 Å.", "No moments survive from a start with parallel spins.", "The band gap is direct, at the zone-boundary point k = (0.5, 0, 0). The conduction bands are as low at the zone-boundary point k = (0.5, 0, −0.5), to within 0.01 eV. Here k is in the reciprocal axes of the conventional cell."]}, "run_times": {"relaxation_and_ground_state": ["The learned potential PET-MAD, first guess at the structure, which DFT may not use (60 atoms): 53 s on 4 vCPUs (AMD EPYC).", "r²SCAN+rVV10 single point, 2 runs (60 atoms, 20 k-points, spin-polarised): 28 to 32 s each on 16 vCPUs (Intel Xeon).", "r²SCAN+rVV10 relaxation, 3 runs (60 atoms): from 33 s (72 k-points, 2 steps) to 58 s (20 k-points, 14 steps) on 16 vCPUs (Intel Xeon), summing to 2.3 min.", "r²SCAN+rVV10 single point with band energies, 3 runs (60 atoms, 20 k-points): from 31 s (bands at 30 k-points) to 44 s (bands at 72 k-points) on 16 vCPUs (Intel Xeon), summing to 1.8 min.", "Together these used 85 vCPU-minutes."]}}